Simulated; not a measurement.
{"formula": "Ag5Ga4", "space_group": "Immm", "property": "plasma frequency and Fermi velocity", "method": {"name": "r²SCAN", "program": "The DFT code and BoltzTraP2 26.3.1", "known_error": "In our tests on 28 metals, its plasma frequencies missed the measured ones by 13% in the median and were mostly too high, most of all in the magnets Fe and FeSn, at 1.7 and 2.6 times the measured."}, "notes": ["BoltzTraP2 interpolated the bands from 4445 irreducible k-points. The sums over the Fermi surface are at 300 K, without spin–orbit coupling. The plasma frequency is Drude's, unscreened. All electrons are taken to have one mean free path λ, which isn't calculated. Correlations that make electrons heavier are left out."], "caution": "The crystal's structure or ground state is in some doubt; see the notes after the results.", "values": {"plasma_frequency_eV": 6.79, "rms_fermi_velocity_1e5_m_per_s": 10.3, "resistivity_times_mean_free_path_1e-16_ohm_m2": 11.5, "lowest_plasma_frequency_eV": 5.88, "highest_plasma_frequency_eV": 7.86, "resistivity_times_mean_free_path_along_best_axis_1e-16_ohm_m2": 8.64, "resistivity_times_mean_free_path_along_worst_axis_1e-16_ohm_m2": 14.9}, "structure": {"cell": {"a": 2.918, "b": 8.586, "c": 12.228}, "sites": [["Ag", "2a", 0, 0, 0], ["Ag", "4g", 0, 0.3339, 0], ["Ag", "4i", 0, 0, 0.325], ["Ga", "8l", 0, 0.3288, 0.3343]], "relaxed_in": "r²SCAN", "starting_structure": "a calculated one from the Alexandria database"}, "ground_state": {"method": "r²SCAN", "program": "dft", "energy_above_hull_meV_per_atom": 59, "magnetic_order": "none"}, "notes_on_the_results": {"notes": ["The plasma frequency is 7.86 eV along a, 6.48 along c and 5.88 along b, with a root mean square of 6.79. On their own k-mesh, these sums have 0.28 states per eV and atom at the Fermi level.", "The resistivity times λ is 8.64 × 10⁻¹⁶ Ω m² along a, 13.0 along c and 14.9 along b, with a harmonic mean of 11.5.", "The remaining notes are on the crystal's structure and ground state.", "The crystal's relaxation moved far from the starting structure."]}, "run_times": {"this_property": ["r²SCAN single point with band energies (9 atoms, 320 k-points, bands at 98 k-points): 26 s on 4 vCPUs (AMD EPYC).", "r²SCAN single point with band energies, 12 runs (9 atoms, 320 k-points): from 10 s (bands at 320 k-points) to 26 s (bands at 1,111 k-points) on 16 vCPUs (AMD EPYC), summing to 3.6 min.", "BoltzTraP2, band interpolation and Boltzmann transport, 4 runs (9 atoms, 5 bands): from 11 s (259 irreducible k-points) to 23 s (1,472 irreducible k-points) on 4 vCPUs (AMD EPYC), summing to 58 s.", "BoltzTraP2, band interpolation and Boltzmann transport (9 atoms, 5 bands, 4,445 irreducible k-points): 63 s on 32 vCPUs (AMD EPYC).", "Together these used 96 vCPU-minutes."]}}